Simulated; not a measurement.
{"formula": "Sr3Ru2O7", "space_group": "Ccce", "property": "lattice thermal conductivity", "of": {"temperature_K": 600}, "method": {"name": "the phonons' Boltzmann equation with three-phonon, four-phonon and isotope scattering but none by electrons or spins, and wave-like tunnelling between branches, on forces from r²SCAN", "program": "The DFT code, phono3py 4.13 and FourPhonon 1.3, with our own scripts for the force constants", "known_error": "In our tests near 300 K, some in PBEsol, crystals that were too anharmonic for this method or had imaginary modes came out at 0.3 to 4 times the measured value."}, "notes": ["The crystal is taken as perfectly ordered, and any mixing of its elements on one kind of site, as in a solid solution, would usually lower the conductivity, and greatly if their masses differ widely.", "The supercells' electrons are smeared by 0.2 eV, which weakens any anomaly that comes from the Fermi surface.", "Wavevectors q are in the reciprocal axes of the conventional cell.", "The remaining notes are on the crystal's structure and ground state.", "Without a U, r²SCAN can turn an insulating oxide or halide with moments into a metal.", "r²SCAN can give a metal moments that are too large, or that the real one lacks, and can choose the wrong order."], "caution": "Some of these results are doubtful; see the notes after them.", "values": {"conductivity_W_per_m_K": null}, "structure": {"origin_choice": 2, "cell": {"a": 5.531, "b": 20.583, "c": 5.532}, "sites": [["Sr", "4a", 0, 0.25, 0.25], ["Sr", "8f", 0, 0.0644, 0.25], ["Ru", "8f", 0, 0.6531, 0.25], ["O", "4b", 0, 0.25, 0.75], ["O", "8f", 0, 0.5555, 0.25], ["O", "16i", 0.2144, 0.154, 0.0358]], "relaxed_in": "r²SCAN", "starting_structure": "a calculated one from the Materials Project"}, "ground_state": {"method": "r²SCAN", "program": "dft", "energy_above_hull_meV_per_atom": 0, "magnetic_order": "ferromagnetic", "kind_of_order_is_decided_in_this_method": false}, "notes_on_the_results": {"notes": ["The conductivity isn't settled, since at 600 K the calculated widths of its phonons are on average 12.0% of their frequencies, and we trust this perturbation theory only up to 8%. The fitted force constants give no imaginary phonon.", "The solution itself came to 1.05 W/(m K), as a mean over directions. That and the figures below may be far off, and count as no values. In our tests, crystals that were too anharmonic mostly came out at 0.4 to 0.9 times their measured conductivities, but CuI at 4 times. The force constants were fitted to the forces in 58 randomly displaced supercells, without the long-range forces of Born charges, which need a gap.", "By direction, the solution came to 1.14 W/(m K) along a, 0.88 along b and 1.14 along c.", "The forces are those of the ferromagnetic state that was calculated, at 0 K. Heat that the spins carry is left out, and so is their scattering of phonons. That scattering would lower the lattice's part, above all where the spins are disordered. In r²SCAN the crystal has no gap, or one of under 0.1 eV. Heat that electrons carry, which is most of a good metal's, is left out, and so is their scattering of phonons. In our test, InAs, InSb and black phosphorus, whose calculated gaps are under 0.1 eV, came within 13% of their measured conductivities. Cu, TiC and θ-TaN came within 15% of the lattice's part in published calculations that have that scattering, but W was 4 times as high. Al was about 2 to 3.5 times as high as published even without it. TiN, HfN, TaC and NbC, which were checked for their high values, were 4 to 9 times as high as published lattice parts.", "The heat capacity is 3.00 MJ/(m³ K). In displacements as large as classical thermal motion's, the cubic forces are 25% of the harmonic ones. The strongest bonds set that figure, which says little of a loosely held atom. Over all the modes, most of which carry little heat, the phonons' widths are on average 12.0% of their frequencies. Four-phonon collisions make 30% of the scattering of those that carry the heat.", "Half of the heat is carried by phonons below 147 cm⁻¹, and nine tenths below 598, in a spectrum that reaches 646 and whose widest gap runs from 416 to 469. Half is carried by free paths of over 0.72 nm, in modes that hold 5.7% of the heat capacity. Half is carried by phonons that are faster than 2.2 km/s, and half by those that live longer than 0.35 ps. These medians follow whichever modes still carry the heat, so more scattering can raise them.", "By frequency, in steps of 100 cm⁻¹ from zero, the shares of the heat are 41, 19, 9, 5, 2, 15 and 9%. By branch, counted from the lowest at each wavevector, the first 6 carry 8, 16, 7, 3, 4 and 1%, and the other 66 together 61%.", "These are the 8 modes with the largest shares of the heat on this mesh of 294 wavevectors, each with its number of equivalent wavevectors, its frequency, speed and lifetime, and their joint share: branch 2 at q = (1/7, 0, 0), ×2, 35 cm⁻¹, 3.7 km/s, 4.1 ps, 2.5%; branch 3 at q = (0, 1/3, 0), ×2, 35 cm⁻¹, 6.2 km/s, 2.8 ps, 2.4%; branch 2 at q = (0, 0, 1/7), ×2, 35 cm⁻¹, 3.8 km/s, 3.7 ps, 2.3%; branch 3 at q = (0, 0, 1/7), ×2, 53 cm⁻¹, 5.8 km/s, 1.1 ps, 1.6%; branch 2 at q = (1/7, 1/3, 1/7), ×8, 42 cm⁻¹, 3.0 km/s, 1.3 ps, 1.4%; branch 5 at q = (1/7, 1/3, 1/7), ×8, 82 cm⁻¹, 3.9 km/s, 0.72 ps, 1.3%; branch 2 at q = (1/7, 0, 1/7), ×4, 40 cm⁻¹, 3.0 km/s, 1.9 ps, 1.2%; branch 2 at q = (1/7, 1/3, 0), ×4, 37 cm⁻¹, 3.6 km/s, 1.2 ps, 1.0%. The modes nearest Γ also stand for the longer waves that the mesh misses, so their shares, and those of the lowest frequencies, depend on the mesh. The four-phonon rates are sampled at random, so the lifetime and share of a mode that is scattered mostly that way can be far off.", "It would be 26% higher without four-phonon scattering, the same with one isotope of each element, and 1% lower by relaxation times, which treat every collision as resisting the flow. Tunnelling between modes gives 57% of it, or 0.60 W/(m K), which is left out of the shares of the heat above. Tunnelling isn't calculated again for any figure in grains, with one isotope or without four-phonon scattering. Our own correction for the longest sound waves, which phono3py's mesh samples poorly, gives 3% of the conductivity. In grains of 100 nm, whose walls scatter every phonon, it is 1.04 W/(m K), or 99% as much.", "At 600 K its phonons are strongly damped. Heat then also shifts their frequencies, which is left out, and can change the value by a third or more.", "In its harmonic spectrum, by frozen waves, a mode at Γ or on the zone's boundary is too soft, beside the calculation's noise, to be sure of its frequency or that it's real.", "The remaining notes are on the crystal's structure and ground state.", "The magnetic order is undecided, since the lowest states are too close to rank with confidence.", "The ground state leaves out spin–orbit coupling, which is strong on Ru, and can change or remove the moments, and with them the order and any gap."]}, "run_times": {"this_property": ["Drawing of randomly displaced supercells: 1 s on 4 vCPUs (AMD EPYC).", "r²SCAN single point, 62 runs (spin-polarised): from 40 s (72 atoms, 16 k-points) to 8.7 min (120 atoms, 15 k-points) on 16 vCPUs, summing to 2.5 h.", "phono3py and FourPhonon, phonon Boltzmann transport with three-phonon scattering and randomly sampled four-phonon processes, after a fit of force constants to given forces (24 atoms, 294 three-phonon q-points): 4.6 min on 16 vCPUs (Intel Xeon).", "Together these used 41 vCPU-hours."]}}